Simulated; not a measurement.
{"material": "amorphous Ga₄₃In₂₆Zn₁₈Sn₁₃ oxide", "family": "amorphous oxide semiconductors", "design": {"base": "Ga", "second": "In", "second_percent": 26, "third": "Sn", "third_percent": 13, "fourth": "Zn", "fourth_percent": 18}, "nominal_atomic_percent": {"Ga": 17.37, "In": 10.51, "O": 59.6, "Sn": 5.25, "Zn": 7.27}, "method": "One cell of this glass, which learned potentials quenched from the melt and DFT then relaxed. One cell's values scatter about the glass's. Springs kept the hot anions from pairing. So fast a quench leaves more disorder than a real glass has, and the composition may really crystallise or unmix. VASP then calculated the cells in r²SCAN+rVV10 at one k-point, without spin. A cell counts as relaxed if no force is over 0.15 eV/Å. A learned potential proposes how the ions follow a strain or a field, and directions in which it slides are pinned. That can leave one cell's modulus a fifth too high. The moduli are Voigt's averages, an upper bound. Neighbours are counted within 1.32 times the cation's usual distance to its three nearest anions, and their means are over the cations. The mean bond length averages each kind of bond's median. The formation energy is from the elements' crystals and molecules, whose runs had their own cutoff and k-meshes, with no correction. The electrons' responses are plain r²SCAN's. ε∞ is from our DFT code, by perturbation theory on a 3×3×3 mesh, with the cells as VASP had relaxed them. The ions' part of κ is VASP's, with Born charges from a finite field at one k-point. The spectrum is VASP's, of independent electrons on a 3×3×3 mesh, with the empty bands raised by HSE06's shift. Tauc's line is fitted where α is 30,000 to 200,000 per cm, and no gap is given where it ends well below the cells' lowest transitions. The index is at 633 nm, from our DFT code's ε∞, with that spectrum's dispersion.", "check_against_measurements": {"summary": "Against measurements on dense films and bulk glasses of oxides and oxynitrides, this method's mean error, and its root-mean-square error in a change, were: density 1% low and 5% (45 cases); Young's modulus 18% low and 21% (29 cases); index 1% high and 3% (34 cases); dielectric constant κ 3% low and 37% (76 cases); Tauc gap 13% low and 23% (31 cases, and 1 with no value). Over amorphous materials of all sorts, they were 1% high and 2% for 50 bond lengths, and 1% high and 13% for 53 coordination numbers. No formation energy or thermal conductivity was compared. Those cases had ε∞ from VASP's finite field at one k-point, so the index and κ with our DFT code's ε∞ haven't been compared with measurements.", "properties": {"density": {"bar": "met", "least_change_taken_as_resolved": "12%"}, "Young's modulus": {"bar": "missed, with an error in a change of 21% (23% among films), against a bar of 11% and 64% for predicting no change", "least_change_taken_as_resolved": "26%"}, "refractive index": {"bar": "missed, with an error in a change of 4.1% among films, against a bar of 3.5% and 19% for predicting no change", "least_change_taken_as_resolved": "7%"}, "dielectric constant κ": {"bar": "missed, with an error in a change of 37% (45% among films), against a bar of 15% and 90% for predicting no change", "least_change_taken_as_resolved": "57%"}, "mean bond length": {"bar": "missed, with an error in a change of 2.7% among films, against a bar of 2% and 22% for predicting no change", "least_change_taken_as_resolved": "4%"}, "mean coordination number": {"bar": "missed, with an error in a change of 13% (15% among films), against a bar of 10% and 69% for predicting no change", "least_change_taken_as_resolved": "17%"}}}, "atoms_in_the_cell": {"Ga": 18, "In": 10, "O": 60, "Sn": 5, "Zn": 8}, "density_g_per_cm3": 5.805, "youngs_modulus_gpa": 107.288, "mean_coordination": 4.854, "mean_bond_length_angstrom": 2.005, "formation_energy_ev_per_atom": -1.822, "static_dielectric_constant": 12.05, "refractive_index": 2.038, "bulk_modulus_gpa": 100.235, "shear_modulus_gpa": 40.59, "electronic_dielectric_constant": 3.966, "hse06_gap_between_levels_at_gamma_ev": 2.531, "failures": [], "structure_from_the_learned_potential": {"cubic_cell_side_angstrom": 10.888, "positions_angstrom": {"Ga": [[6.935, 4.498, 4.64], [4.511, 3.489, 10.665], [10.282, 6.086, 9.412], [4.531, 6.65, 5.865], [3.935, 6.419, 0.845], [8.061, 2.71, 2.23], [1.076, 8.008, 0.194], [9.701, 4.87, 1.31], [8.279, 3.472, 9.637], [6.71, 5.024, 7.464], [10.125, 4.562, 4.453], [7.313, 10.578, 1.777], [4.445, 0.75, 1.487], [1.711, 4.757, 0.278], [0.409, 9.245, 4.588], [8.902, 6.906, 5.647], [1.37, 6.385, 2.904], [6.79, 8.224, 7.722]], "In": [[3.112, 5.232, 8.257], [6.969, 6.136, 10.832], [0.146, 3.834, 7.381], [10.683, 0.037, 2.04], [4.809, 9.828, 6.128], [6.05, 0.537, 9.525], [3.536, 8.581, 8.835], [9.116, 7.898, 2.182], [3.357, 1.629, 7.848], [3.421, 9.1, 2.642]], "O": [[4.537, 8.303, 4.591], [0.704, 0.929, 0.478], [5.23, 5.044, 0.518], [7.544, 6.679, 6.933], [7.572, 10.122, 8.747], [6.94, 4.666, 9.237], [2.787, 5.956, 5.99], [10.412, 5.715, 6.016], [2.106, 8.571, 7.167], [9.922, 7.706, 8.729], [1.346, 7.578, 4.383], [10.302, 1.947, 8.015], [6.575, 3.282, 3.236], [2.343, 3.393, 7.15], [0.31, 3.789, 0.849], [3.662, 0.637, 5.983], [6.619, 9.731, 3.227], [2.699, 5.311, 1.753], [9.546, 3.652, 2.847], [6.156, 0.694, 0.741], [3.135, 2.762, 4.147], [1.777, 9.071, 9.812], [4.107, 0.268, 3.246], [9.768, 4.366, 8.967], [3.675, 6.781, 9.895], [10.126, 10.391, 8.871], [8.056, 7.927, 4.299], [2.079, 7.743, 1.705], [4.912, 5.339, 7.245], [0.909, 10.794, 5.691], [0.826, 6.259, 10.602], [2.847, 4.003, 9.96], [4.09, 2.534, 1.309], [4.554, 10.451, 8.389], [10.282, 8.318, 5.969], [1.085, 4.725, 3.844], [7.067, 3.734, 6.265], [8.607, 0.957, 2.182], [7.744, 1.813, 9.039], [6.821, 9.506, 6.343], [10.436, 6.288, 2.406], [7.097, 7.781, 9.51], [7.979, 9.235, 0.77], [8.805, 0.459, 5.803], [9.085, 6.135, 0.06], [1.057, 5.763, 8.06], [4.802, 2.248, 9.306], [10.574, 3.126, 5.521], [7.341, 6.731, 1.973], [8.489, 5.424, 4.459], [1.687, 10.051, 3.314], [1.843, 0.666, 8.78], [0.647, 1.491, 3.46], [4.899, 7.957, 7.28], [8.246, 3.625, 0.612], [10.419, 8.906, 0.637], [9.867, 9.589, 3.391], [4.782, 7.671, 1.911], [5.638, 5.91, 4.482], [3.648, 10.22, 0.708]], "Sn": [[8.794, 0.615, 7.768], [8.928, 8.947, 9.898], [2.432, 0.819, 4.347], [6.211, 7.632, 3.39], [1.034, 7.044, 6.389]], "Zn": [[4.666, 3.092, 3.09], [2.395, 4.135, 5.258], [0.131, 1.309, 9.631], [8.006, 9.858, 4.783], [10.434, 1.287, 5.212], [0.932, 10.02, 7.78], [0.779, 3.157, 2.606], [2.17, 10.813, 10.589]]}}, "structure_relaxed_by_dft": {"cubic_cell_side_angstrom": 10.861, "positions_angstrom": {"Ga": [[6.896, 4.438, 4.639], [4.521, 3.491, 10.614], [10.273, 6.084, 9.376], [4.506, 6.63, 5.841], [3.907, 6.416, 0.86], [8.029, 2.7, 2.205], [1.091, 8.0, 0.197], [9.667, 4.868, 1.297], [8.247, 3.461, 9.596], [6.677, 4.992, 7.449], [10.094, 4.547, 4.437], [7.306, 10.553, 1.789], [4.459, 0.762, 1.495], [1.714, 4.726, 0.276], [0.412, 9.228, 4.573], [8.879, 6.878, 5.652], [1.386, 6.352, 2.9], [6.767, 8.204, 7.713]], "In": [[3.094, 5.232, 8.235], [6.942, 6.123, 10.821], [0.142, 3.819, 7.364], [10.676, 0.018, 2.019], [4.787, 9.802, 6.112], [6.031, 0.527, 9.513], [3.536, 8.568, 8.822], [9.101, 7.876, 2.199], [3.363, 1.645, 7.81], [3.44, 9.082, 2.633]], "O": [[4.522, 8.266, 4.583], [0.749, 0.953, 0.499], [5.211, 5.034, 0.548], [7.519, 6.646, 6.933], [7.55, 10.086, 8.734], [6.879, 4.649, 9.232], [2.762, 5.942, 5.968], [10.398, 5.705, 5.997], [2.123, 8.561, 7.14], [9.893, 7.705, 8.686], [1.349, 7.56, 4.364], [10.254, 1.96, 8.025], [6.536, 3.243, 3.221], [2.317, 3.39, 7.131], [0.287, 3.766, 0.81], [3.639, 0.634, 5.964], [6.594, 9.696, 3.229], [2.698, 5.259, 1.775], [9.512, 3.645, 2.831], [6.177, 0.741, 0.754], [3.124, 2.759, 4.12], [1.776, 9.069, 9.779], [4.101, 0.252, 3.244], [9.708, 4.382, 8.909], [3.671, 6.765, 9.869], [10.105, 10.371, 8.873], [8.037, 7.897, 4.303], [2.138, 7.699, 1.684], [4.881, 5.305, 7.215], [0.912, 10.77, 5.677], [0.837, 6.246, 10.588], [2.843, 3.985, 9.914], [4.052, 2.533, 1.283], [4.545, 10.428, 8.364], [10.258, 8.31, 5.964], [1.074, 4.693, 3.83], [7.008, 3.658, 6.271], [8.618, 0.954, 2.166], [7.704, 1.804, 9.002], [6.802, 9.494, 6.331], [10.419, 6.274, 2.411], [7.068, 7.762, 9.506], [7.964, 9.2, 0.779], [8.77, 0.466, 5.791], [9.065, 6.158, 0.054], [1.043, 5.767, 8.053], [4.808, 2.243, 9.263], [10.525, 3.112, 5.514], [7.344, 6.683, 1.985], [8.444, 5.383, 4.48], [1.684, 10.023, 3.274], [1.851, 0.687, 8.755], [0.643, 1.481, 3.447], [4.884, 7.932, 7.264], [8.204, 3.633, 0.596], [10.414, 8.905, 0.666], [9.825, 9.581, 3.399], [4.804, 7.659, 1.9], [5.606, 5.862, 4.46], [3.696, 10.188, 0.682]], "Sn": [[8.773, 0.605, 7.756], [8.906, 8.918, 9.881], [2.424, 0.824, 4.328], [6.205, 7.589, 3.39], [1.034, 7.042, 6.376]], "Zn": [[4.617, 3.171, 3.031], [2.377, 4.114, 5.242], [0.146, 1.315, 9.625], [7.999, 9.832, 4.777], [10.393, 1.28, 5.173], [0.942, 10.007, 7.77], [0.762, 3.137, 2.575], [2.212, 10.815, 10.553]]}}, "run_times": ["r²SCAN response to a field in our DFT code, 4 runs (99 to 102 atoms): 28 to 32 s each on one H100."]}